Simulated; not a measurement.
{"formula": "Rb2Ca2Si3O9", "space_group": "Pc", "property": "band gap", "method": {"name": "HSE06, without phonons or spin–orbit coupling, but for the values that name the coupling", "program": "dft"}, "notes": ["Coordinates of k are in the reciprocal axes of the conventional cell."], "values": {"band_gap_eV": 5.79, "gap_type": "indirect, but nearly direct", "valence_top_at": "zone-boundary point k = (0, 0.5, 0)", "conduction_bottom_at": "Γ", "least_direct_gap_eV": 5.81, "least_direct_gap_at": "Γ", "band_gap_with_spin_orbit_eV": 5.79}, "structure": {"cell": {"a": 6.605, "b": 7.408, "c": 12.115, "beta": 119.18}, "sites": [["Rb", "2a", 0, 0.0904, 0], ["Rb", "2a", 0.3882, 0.1597, 0.374], ["Ca", "2a", 0.4342, 0.3338, 0.6873], ["Ca", "2a", 0.9028, 0.4349, 0.4184], ["Si", "2a", 0.4357, 0.3625, 0.9572], ["Si", "2a", 0.6758, 0.0848, 0.1804], ["Si", "2a", 0.9907, 0.2433, 0.7246], ["O", "2a", 0.0368, 0.3232, 0.6161], ["O", "2a", 0.2493, 0.2144, 0.8533], ["O", "2a", 0.3017, 0.4933, 0.0067], ["O", "2a", 0.4525, 0.042, 0.6368], ["O", "2a", 0.5515, 0.4653, 0.8849], ["O", "2a", 0.6315, 0.2338, 0.0686], ["O", "2a", 0.7667, 0.1794, 0.3153], ["O", "2a", 0.8277, 0.3532, 0.7642], ["O", "2a", 0.896, 0.0334, 0.6861]], "relaxed_in": "r²SCAN", "starting_structure": "a calculated one from the Materials Project"}, "ground_state": {"method": "r²SCAN", "program": "dft", "energy_above_hull_meV_per_atom": 0, "band_gap_eV": 4.77, "magnetic_order": "none"}, "notes_on_the_results": {"notes": ["Spin–orbit coupling doesn't change the gap in r²SCAN on this structure, and so is taken not to change HSE06's."], "on_the_method": {"known_error": "In our tests on crystals other than halides to which it gave 4 to 6 eV, HSE06 missed 14 measured band gaps by 0.4 eV on average, nearly always too narrow, and 28 edges of absorption by as much, either way."}}, "run_times": {"this_property": ["HSE06 single point with band energies (32 atoms, 12 k-points, bands at 7 k-points): 83 s on 16 vCPUs (AMD EPYC).", "r²SCAN+SOC single point with band energies (32 atoms, 24 k-points, with a search for the band edges over many further k-points): 2.6 min on 16 vCPUs (AMD EPYC).", "Together these used 63 vCPU-minutes.", "Of these, the runs added for a study of the band edges with spin–orbit coupling (methods run: r²SCAN+SOC) used 41 vCPU-minutes.", "A calculation may also rest on runs that weren't added for it."]}}